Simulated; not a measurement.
{"formula": "VS", "space_group": "P6_3/mmc", "property": "electric field gradients and quadrupole couplings", "method": {"name": "r²SCAN", "program": "dft", "known_error": "In our tests on 74 crystals, none a known magnet or with a U, 83 quadrupole couplings lay typically 10% from the measured ones, but small ones can be far off, and in four salts with nearly degenerate d orbitals Fe's Mössbauer splittings were mostly 1.6 to 3 times too large."}, "notes": ["The gradients are for atoms at rest. Vzz is the tensor's principal value of largest size. A coupling is the size of eQVzz/h, for the isotope's tabulated quadrupole moment Q (Stone, IAEA, INDC(NDS)-0833, 2021).", "The gradients are those of the magnetic state, whose order, uneven filling of the orbitals or slight distortion can give a site a gradient or an asymmetry that the structure's symmetry forbids. Where it makes a site's atoms differ, the largest is given. An NQR line leaves out the hyperfine field of that order, which would split it.", "The remaining notes are on the crystal's structure and ground state.", "A non-collinear magnetic order, of which none was calculated, may be lower.", "r²SCAN can choose the wrong magnetic order, or give one to a crystal that really has none."], "caution": "The crystal's structure or ground state is in some doubt; see the notes after the results.", "values": {"sites": {"V": {"Vzz_1e21_V_per_m2": -1.24, "asymmetry": 0.22, "Vzz_axis": "at 50° to its shortest bond (to S)", "isotope": "51V", "quadrupole_coupling_size_MHz": 1.55, "highest_NQR_line_MHz": 0.331}, "S": {"Vzz_1e21_V_per_m2": 0.71, "asymmetry": 0.69, "isotope": "33S", "quadrupole_coupling_size_MHz": 1.2, "highest_NQR_line_MHz": 0.643}}}, "structure": {"cell": {"a": 3.518, "c": 5.848}, "sites": [["V", "2a", 0, 0, 0], ["S", "2c", "1/3", "2/3", 0.25]], "relaxed_in": "r²SCAN", "starting_structure": "a calculated one from the Materials Project"}, "ground_state": {"method": "r²SCAN", "program": "dft", "energy_above_hull_meV_per_atom": 0, "magnetic_order": "antiferromagnetic"}, "notes_on_the_results": {"notes": ["By Löwdin's projections, V's d orbitals hold 3.85 electrons, and dxy + dx²−y² − (dxz + dyz)/2 − dz² is −0.02, with z along the axis of Vzz. These counts move charge from anions to cations, so they compare only between sites with like neighbours, and to about 0.03 electron. A positive imbalance makes Vzz more positive, but uneven p orbitals, which aren't counted, often outweigh it.", "The remaining notes are on the crystal's structure and ground state.", "In its magnetic order, a distortion strains the crystal by up to 1.0% and shifts atoms by up to 0.09 Å, which is averaged out in the structure that is given.", "Without a U, the gap in r²SCAN of a compound with moments on an open d shell can be several times too narrow."]}, "run_times": {"this_property": ["r²SCAN single point with electric field gradients (16 atoms, 216 k-points, spin-polarised): 13 s on 16 vCPUs (AMD EPYC).", "r²SCAN single point (16 atoms, 216 k-points, spin-polarised): 22 s on 16 vCPUs (AMD EPYC).", "Together these used 9.3 vCPU-minutes."]}}